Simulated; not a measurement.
{"formula": "Fe3Se4", "space_group": "P-1", "property": "electric field gradients and quadrupole couplings", "method": {"name": "r²SCAN", "program": "dft", "known_error": "In our tests on 74 crystals, none a known magnet or with a U, 83 quadrupole couplings lay typically 10% from the measured ones, but small ones can be far off, and in four salts with nearly degenerate d orbitals Fe's Mössbauer splittings were mostly 1.6 to 3 times too large."}, "notes": ["The gradients are for atoms at rest. Vzz is the tensor's principal value of largest size. A site's number counts its element's sites in the structure's order.", "The gradients are those of the magnetic state, whose order, uneven filling of the orbitals or slight distortion can give a site a gradient or an asymmetry that the structure's symmetry forbids. Where it makes a site's atoms differ, the largest is given.", "The remaining notes are on the crystal's structure and ground state.", "Without a U, r²SCAN can turn an insulating sulfide or selenide with moments into a metal, as r²SCAN did GaV₄S₈ in our tests, though most such metals had no gap in HSE06 either.", "r²SCAN can give a metal moments that are too large, or that the real one lacks, and can choose the wrong order."], "caution": "Some of these results are doubtful; see the notes after them.", "values": {"sites": {"Fe1": {"Vzz_1e21_V_per_m2": 2.46, "asymmetry": 0.96, "Vzz_axis": "at 84° to its shortest bond (to Se)"}, "Fe2": {"Vzz_1e21_V_per_m2": -3.68, "asymmetry": 0.42, "Vzz_axis": "at 18° to its shortest bond (to Se)"}, "Fe3": {"Vzz_1e21_V_per_m2": -0.86, "asymmetry": 0.72, "Vzz_axis": "at 46° to its shortest bond (to Se)"}, "Se1": {"Vzz_1e21_V_per_m2": 12.7, "asymmetry": 0.69}, "Se2": {"Vzz_1e21_V_per_m2": -12.1, "asymmetry": 0.79}, "Se3": {"Vzz_1e21_V_per_m2": -11.7, "asymmetry": 0.55}, "Se4": {"Vzz_1e21_V_per_m2": 13.5, "asymmetry": 0.66}}}, "structure": {"cell": {"a": 6.545, "b": 6.56, "c": 6.767, "alpha": 95.36, "beta": 90.29, "gamma": 93.77}, "sites": [["Fe", "2i", 0.0425, 0.2262, 0.4057], ["Fe", "2i", 0.1043, 0.4475, 0.8162], ["Fe", "2i", 0.276, 0.5875, 0.4502], ["Se", "2i", 0.127, 0.8575, 0.2801], ["Se", "2i", 0.2301, 0.374, 0.1289], ["Se", "2i", 0.2721, 0.7761, 0.7792], ["Se", "2i", 0.3584, 0.2754, 0.6127]], "relaxed_in": "r²SCAN", "starting_structure": "a calculated one from the Open Quantum Materials Database"}, "ground_state": {"method": "r²SCAN", "program": "dft", "energy_above_hull_meV_per_atom": 108, "magnetic_order": "ferrimagnetic"}, "notes_on_the_results": {"notes": ["By Löwdin's projections, Fe1's d orbitals hold 6.55 electrons, and dxy + dx²−y² − (dxz + dyz)/2 − dz² is +0.03, with z along the axis of Vzz; Fe2's d orbitals hold 6.58 electrons, and dxy + dx²−y² − (dxz + dyz)/2 − dz² is −0.26, with z along the axis of Vzz; Fe3's d orbitals hold 6.54 electrons, and dxy + dx²−y² − (dxz + dyz)/2 − dz² is 0.00, with z along the axis of Vzz. These counts move charge from anions to cations, so they compare only between sites with like neighbours, and to about 0.03 electron. A positive imbalance makes Vzz more positive, but uneven p orbitals, which aren't counted, often outweigh it.", "At Se1, Se2, Se3 and Se4, a coarser mesh of k-points may change the gradient by up to a quarter, or by 0.04 × 10²¹ V/m² where it is small.", "Where the asymmetry is near 1, Vzz's sign and axis say little.", "The remaining notes are on the crystal's structure and ground state.", "The crystal's relaxation began in space group R-3 with 14 atoms in the primitive cell, and didn't keep that symmetry.", "Another structure of this formula, one built by analogy with a form of Co₃Se₄, in space group Fd-3m, lies 51 meV per atom below the crystal.", "Another structure of this formula, a measured one (COD 1527086) in space group C2/m, lies 12 meV per atom below the crystal.", "Against the structure on which the magnetic orders were first compared, the lowest one's relaxation strains the crystal by up to 6.1% and shifts atoms by up to 0.27 Å."]}, "run_times": {"this_property": ["r²SCAN single point with electric field gradients, 2 runs (14 atoms, spin-polarised): 3.5 min (336 k-points) and 6.8 min (672 k-points) on 16 vCPUs (Intel Xeon).", "r²SCAN single point (14 atoms, 336 k-points, spin-polarised): 4.0 min on 16 vCPUs (Intel Xeon).", "Together these used 3.8 vCPU-hours."]}}